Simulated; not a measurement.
{"formula": "As2SeS2", "space_group": "P2_1/c", "property": "band gap", "method": {"name": "HSE06, without phonons or spin–orbit coupling, but for the values that name the coupling", "program": "dft", "known_error": "In our tests on 150 semiconductors to which it gave 1 to 4 eV, HSE06 missed the measured gap by 0.3 eV on average, and was up to about 1 eV too narrow in ionic ones."}, "notes": ["Coordinates of k are in the reciprocal axes of the conventional cell."], "caution": "The crystal's structure or ground state is in some doubt; see the notes after the results.", "values": {"band_gap_eV": 1.79, "gap_type": "indirect", "valence_top_at": "zone-boundary point k = (0.5, 0, 0)", "conduction_bottom_at": "Γ", "least_direct_gap_eV": 1.92, "least_direct_gap_at": "Γ", "band_gap_with_spin_orbit_eV": 1.79}, "measured": ["Measured on As40S40Se20 (amorphous): optical gap 2.1 eV.", "Measured on As2S2Se (amorphous): optical gap 1.79 eV (298 K, glass; edge at 15% transmission, 0.178 cm thick (absorption about 8 cm-1), optical transmission)."], "structure": {"cell": {"a": 4.483, "b": 9.458, "c": 11.921, "beta": 107.48}, "sites": [["As", "4e", 0.053, 0.1288, 0.2785], ["As", "4e", 0.2881, 0.673, 0.9833], ["Se", "4e", 0.1802, 0.0825, 0.6633], ["S", "4e", 0.0602, 0.7044, 0.5987], ["S", "4e", 0.3688, 0.6313, 0.3831]], "relaxed_in": "r²SCAN+rVV10", "starting_structure": "a calculated one from the Alexandria database"}, "ground_state": {"method": "r²SCAN+rVV10", "program": "dft", "energy_above_hull_meV_per_atom": 20, "band_gap_eV": 1.23, "magnetic_order": "none"}, "notes_on_the_results": {"notes": ["Spin–orbit coupling doesn't change the gap in r²SCAN on this structure, and so is taken not to change HSE06's.", "The remaining notes are on the crystal's structure and ground state.", "The crystal lies 20 meV per atom above another structure of this formula, one from our own calculations in space group P2_1/c too but with its atoms arranged differently."]}, "run_times": {"this_property": ["HSE06 single point with band energies (20 atoms, 45 k-points, bands at 2 k-points): 35 s on 32 vCPUs (AMD EPYC).", "r²SCAN single point, 2 runs (20 atoms): 12 s (20 k-points) and 32 s (84 k-points) on 4 vCPUs (Intel Xeon 6975P-C).", "r²SCAN single point with band energies, 2 runs (20 atoms, 20 k-points): 24 s (bands at 19 k-points) and 32 s (bands at 63 k-points) on 4 vCPUs.", "r²SCAN+SOC single point with band energies (20 atoms, 20 k-points, with a search for the band edges over many further k-points): 28 s on 16 vCPUs (AMD EPYC).", "Together these used 33 vCPU-minutes.", "Of these, the runs added for a study of the band edges with spin–orbit coupling (methods run: r²SCAN, r²SCAN+SOC) used 14 vCPU-minutes.", "A calculation may also rest on runs that weren't added for it."]}}